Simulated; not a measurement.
{"material": "monolayer InSe on TiS₂", "family": "contacts to monolayer semiconductors", "design": {"channel": "InSe", "contact": "TiS2", "face": null}, "system": "monolayer InSe on TiS₂", "channel": "InSe", "contact": "TiS₂", "contact_structure": "1T", "contact_face": "(0001)", "method": "One unstrained sheet on a slab of the contact, relaxed in r²SCAN+rVV10 by our DFT code, with 0.1 eV of Gaussian smearing, from a structure that the learned potential PET-MAD had chosen and relaxed. The free sheet's HSE06 band edges, with spin–orbit shifts from r²SCAN in VASP, are placed by the electrostatic potential at the sheet's innermost atoms. The values are the cells' weighted mean.", "check_against_measurements": {"summary": "Against published spectra of 18 monolayers on clean conductors (such as those of Bruix et al.), hole barriers were 0.20 eV off (root mean square, and 0.64 at worst), and the change from one channel to another 0.13 eV off, while three monolayer transistors' electron barriers (Xing et al. and Liu et al.) were 0.16 to 0.63 eV under the calculated ones. The change from one contact to another is much less sure: in those spectra it was 0.23 eV off, no better than predicting no change (0.20), and in devices, mostly of thicker flakes that were calculated as one sheet, it was 0.34 eV off against 0.42, a gain that rests on one laboratory's series, with only 5 of 14 large calculated changes measured at half their size or more. One more measured contact gave no result, as its relaxation didn't settle. A later comparison, with one spectrum each of MoSSe, WSSe, PtTe₂, phosphorene, arsenene and PbI₂ (such as that of Sakano et al.), was worse: their hole barriers were 0.38 eV off (0.73 for phosphorene), and a change of channel 0.41 eV, against 0.73 for predicting none. Beyond those, only the dichalcogenides of Mo and W, PtSe₂, InSe and GaSe were compared. The other properties, the metallic compounds and most of the other contacts weren't.", "properties": {"electron barrier": {"bar": "missed, with an error of 0.23 eV in a change of contact in spectra, against 0.20 for predicting no change, though it met the bar in devices and, over all the spectra, for a change of channel", "least_change_taken_as_resolved": "0.45 eV"}, "hole barrier": {"bar": "missed, with an error of 0.23 eV in a change of contact in spectra, against 0.20 for predicting no change, though it met the bar in devices and, over all the spectra, for a change of channel", "least_change_taken_as_resolved": "0.45 eV"}}, "failed": {"a barrier's change between two contacts, against spectra": "an error in a change of 0.23 eV, against a bar of 0.40 and 0.20 for predicting no change, though it beat that against devices"}}, "limits": "This is an ideal, clean and static contact to an undoped sheet, unlike a metal that is evaporated straight onto one. The free sheet's edges are moved rigidly, which leaves out the contact's screening of the gap and the mixing of their states. Barriers read from transistors can be far lower. Only pure Fe, Co and Ni have spin, and no charge density wave is looked for. The sheet can shift one thin slab's work function by up to about 0.3 eV.", "definitions": "The electron barrier is the sheet's conduction edge less the Fermi level, and the hole barrier the Fermi level less its valence edge. The spacing is between the two facing planes of atoms. The work of separation parts the two without letting either relax.", "free_sheet": {"structure": "GaSe type", "lattice_A": [4.007, 4.007], "ionisation_energy_eV": 6.473, "electron_affinity_eV": 4.061}, "values": {"electron_barrier_eV": 1.711, "hole_barrier_eV": 0.701, "work_function_of_slab_underside_eV": 5.989, "vacuum_level_change_on_adding_sheet_eV": -0.208, "rigid_work_of_separation_J_per_m2": 0.235, "spacing_between_outer_planes_A": 3.346}, "cells": [{"contact_thickness": "2 layers", "contact_strains": [0.0176, 0.0176], "area_A2": 41.72, "weight": 0.56, "values": {"electron_barrier_eV": 1.762, "hole_barrier_eV": 0.65, "work_function_of_slab_underside_eV": 6.049, "vacuum_level_change_on_adding_sheet_eV": -0.215, "rigid_work_of_separation_J_per_m2": 0.231, "spacing_between_outer_planes_A": 3.306}, "largest_force_eV_per_A": 0.022, "structure_from_learned_potential": {"cell_A": [[0.0, 6.941, 0.0], [-6.011, -3.47, 0.0], [0.0, 0.0, 31.149]], "symbols": ["In", "In", "Se", "Se", "In", "In", "Se", "Se", "In", "In", "Se", "Se", "S", "S", "S", "S", "Ti", "Ti", "Ti", "Ti", "S", "S", "S", "S", "S", "S", "S", "S", "Ti", "Ti", "Ti", "Ti", "S", "S", "S", "S"], "positions_A": [[-9.912, 3.509, 22.844], [-9.908, 3.504, 20.04], [-9.902, 5.818, 24.145], [-9.933, 5.833, 18.799], [-5.908, 3.509, 22.888], [-5.907, 3.505, 20.098], [-5.906, 5.837, 24.146], [-5.902, 5.795, 18.797], [-7.909, 6.982, 22.842], [-7.906, 6.98, 20.037], [-7.921, 9.287, 24.149], [-7.887, 9.304, 18.788], [0.003, 3.483, 15.539], [-2.99, 1.728, 15.539], [0.005, 0.001, 15.56], [-3.012, -1.74, 15.544], [-0.977, 1.73, 14.156], [-3.991, -0.008, 14.153], [-0.994, 5.205, 14.155], [-3.995, 3.455, 14.155], [-5.005, -1.738, 12.773], [-1.998, 0.001, 12.773], [-5.008, 1.737, 12.774], [-2.0, 3.47, 12.778], [0.0, 3.47, 9.769], [-3.005, 1.735, 9.769], [0.0, 0.0, 9.769], [-3.005, -1.735, 9.769], [-1.002, 1.735, 8.384], [-4.007, 0.0, 8.384], [-1.002, 5.205, 8.384], [-4.007, 3.47, 8.384], [-5.009, -1.735, 7.0], [-2.004, 0.0, 7.0], [-5.009, 1.735, 7.0], [-2.004, 3.47, 7.0]]}, "structure_after_dft": {"cell_A": [[0.0, 6.941, 0.0], [-6.011, -3.47, 0.0], [0.0, 0.0, 31.149]], "symbols": ["In", "In", "Se", "Se", "In", "In", "Se", "Se", "In", "In", "Se", "Se", "S", "S", "S", "S", "Ti", "Ti", "Ti", "Ti", "S", "S", "S", "S", "S", "S", "S", "S", "Ti", "Ti", "Ti", "Ti", "S", "S", "S", "S"], "positions_A": [[-9.912, 3.505, 22.861], [-9.907, 3.509, 20.073], [-9.906, 5.817, 24.142], [-9.925, 5.831, 18.813], [-5.908, 3.506, 22.887], [-5.906, 3.51, 20.107], [-5.907, 5.828, 24.144], [-5.9, 5.807, 18.809], [-7.909, 6.978, 22.858], [-7.905, 6.984, 20.069], [-7.916, 9.285, 24.148], [-7.894, 9.304, 18.802], [0.003, 3.475, 15.497], [-2.995, 1.728, 15.496], [0.005, -0.003, 15.514], [-3.008, -1.742, 15.502], [-0.992, 1.724, 14.12], [-3.996, -0.007, 14.135], [-0.988, 5.201, 14.116], [-4.003, 3.468, 14.116], [-5.005, -1.739, 12.74], [-1.999, -0.004, 12.74], [-5.006, 1.733, 12.74], [-1.999, 3.468, 12.743], [0.0, 3.47, 9.785], [-3.005, 1.735, 9.785], [0.0, 0.0, 9.785], [-3.005, -1.735, 9.785], [-1.002, 1.735, 8.405], [-4.007, 0.0, 8.405], [-1.002, 5.205, 8.405], [-4.007, 3.47, 8.405], [-5.009, -1.735, 7.023], [-2.004, 0.0, 7.023], [-5.009, 1.735, 7.023], [-2.004, 3.47, 7.023]]}}, {"contact_thickness": "2 layers", "contact_strains": [-0.0224, -0.0224], "area_A2": 125.15, "weight": 0.44, "values": {"electron_barrier_eV": 1.646, "hole_barrier_eV": 0.766, "work_function_of_slab_underside_eV": 5.912, "vacuum_level_change_on_adding_sheet_eV": -0.198, "rigid_work_of_separation_J_per_m2": 0.24, "spacing_between_outer_planes_A": 3.398}, "largest_force_eV_per_A": 0.023, "structure_from_learned_potential": {"cell_A": [[12.021, 0.0, 0.0], [-6.011, 10.411, 0.0], [0.0, 0.0, 31.678]], "symbols": ["In", "In", "Se", "Se", "In", "In", "Se", "Se", "In", "In", "Se", "Se", "In", "In", "Se", "Se", "In", "In", "Se", "Se", "In", "In", "Se", "Se", "In", "In", "Se", "Se", "In", "In", "Se", "Se", "In", "In", "Se", "Se", "S", "S", "S", "S", "S", "S", "S", "S", "S", "S", "S", "S", "S", "Ti", "Ti", "Ti", "Ti", "Ti", "Ti", "Ti", "Ti", "Ti", "Ti", "Ti", "Ti", "Ti", "S", "S", "S", "S", "S", "S", "S", "S", "S", "S", "S", "S", "S", "S", "S", "S", "S", "S", "S", "S", "S", "S", "S", "S", "S", "S", "Ti", "Ti", "Ti", "Ti", "Ti", "Ti", "Ti", "Ti", "Ti", "Ti", "Ti", "Ti", "Ti", "S", "S", "S", "S", "S", "S", "S", "S", "S", "S", "S", "S", "S"], "positions_A": [[4.301, 9.507, 23.37], [4.306, 9.497, 20.569], [4.299, 11.818, 24.667], [4.314, 11.811, 19.31], [2.298, 12.979, 23.378], [2.311, 12.968, 20.578], [2.302, 15.292, 24.669], [2.328, 15.285, 19.318], [0.308, 16.456, 23.372], [0.32, 16.455, 20.571], [0.299, 18.771, 24.66], [0.308, 18.767, 19.3], [8.309, 9.526, 23.372], [8.313, 9.521, 20.57], [8.309, 11.836, 24.667], [8.306, 11.843, 19.313], [6.298, 12.988, 23.385], [6.304, 12.985, 20.586], [6.308, 15.299, 24.678], [6.313, 15.296, 19.312], [4.306, 16.458, 23.39], [4.317, 16.451, 20.591], [4.294, 18.775, 24.672], [4.299, 18.759, 19.312], [12.313, 9.513, 23.386], [12.312, 9.497, 20.587], [12.312, 11.83, 24.668], [12.313, 11.816, 19.333], [10.312, 12.994, 23.378], [10.313, 12.995, 20.578], [10.325, 15.306, 24.668], [10.327, 15.314, 19.315], [8.312, 16.453, 23.387], [8.315, 16.45, 20.586], [8.309, 18.77, 24.67], [8.303, 18.755, 19.311], [-0.005, 0.014, 16.028], [3.253, 0.815, 15.993], [0.924, 3.21, 16.025], [-1.397, 5.62, 16.031], [-3.699, 8.021, 16.026], [6.472, 1.622, 15.946], [4.166, 3.996, 15.977], [1.852, 6.413, 16.03], [-0.452, 8.837, 16.007], [9.687, 2.422, 15.996], [7.38, 4.806, 15.981], [5.08, 7.207, 16.018], [2.768, 9.634, 16.004], [1.392, 1.34, 14.577], [4.625, 2.142, 14.512], [2.311, 4.547, 14.569], [-0.0, 6.951, 14.587], [-2.311, 9.346, 14.568], [7.86, 2.949, 14.515], [5.541, 5.35, 14.544], [3.235, 7.757, 14.58], [0.927, 10.157, 14.533], [-0.922, 3.748, 14.582], [-3.241, 6.147, 14.574], [6.471, 8.551, 14.584], [10.177, 0.548, 14.568], [-0.462, 1.884, 13.134], [2.752, 2.681, 13.111], [0.456, 5.086, 13.138], [-1.848, 7.481, 13.135], [-4.169, 9.884, 13.135], [6.004, 3.492, 13.081], [3.684, 5.89, 13.122], [1.387, 8.272, 13.125], [5.078, 0.262, 13.096], [9.259, 4.297, 13.115], [6.935, 6.697, 13.126], [4.624, 9.085, 13.136], [8.335, 1.073, 13.097], [0.0, 0.0, 9.887], [3.236, 0.801, 9.887], [0.925, 3.203, 9.887], [-1.387, 5.606, 9.887], [-3.699, 8.008, 9.887], [6.473, 1.602, 9.887], [4.161, 4.004, 9.887], [1.849, 6.407, 9.887], [-0.462, 8.809, 9.887], [9.71, 2.402, 9.887], [7.398, 4.805, 9.887], [5.086, 7.208, 9.887], [2.774, 9.61, 9.887], [1.387, 1.335, 8.446], [4.624, 2.136, 8.446], [2.312, 4.538, 8.446], [0.0, 6.941, 8.446], [-2.312, 9.343, 8.446], [7.86, 2.936, 8.446], [5.548, 5.339, 8.446], [3.236, 7.741, 8.446], [0.925, 10.144, 8.446], [-0.925, 3.737, 8.446], [-3.236, 6.14, 8.446], [6.473, 8.542, 8.446], [10.172, 0.534, 8.446], [-0.462, 1.869, 7.0], [2.774, 2.669, 7.0], [0.462, 5.072, 7.0], [-1.849, 7.474, 7.0], [-4.161, 9.877, 7.0], [6.011, 3.47, 7.0], [3.699, 5.873, 7.0], [1.387, 8.275, 7.0], [5.086, 0.267, 7.0], [9.247, 4.271, 7.0], [6.935, 6.674, 7.0], [4.624, 9.076, 7.0], [8.322, 1.068, 7.0]]}, "structure_after_dft": {"cell_A": [[12.021, 0.0, 0.0], [-6.011, 10.411, 0.0], [0.0, 0.0, 31.678]], "symbols": ["In", "In", "Se", "Se", "In", "In", "Se", "Se", "In", "In", "Se", "Se", "In", "In", "Se", "Se", "In", "In", "Se", "Se", "In", "In", "Se", "Se", "In", "In", "Se", "Se", "In", "In", "Se", "Se", "In", "In", "Se", "Se", "S", "S", "S", "S", "S", "S", "S", "S", "S", "S", "S", "S", "S", "Ti", "Ti", "Ti", "Ti", "Ti", "Ti", "Ti", "Ti", "Ti", "Ti", "Ti", "Ti", "Ti", "S", "S", "S", "S", "S", "S", "S", "S", "S", "S", "S", "S", "S", "S", "S", "S", "S", "S", "S", "S", "S", "S", "S", "S", "S", "S", "Ti", "Ti", "Ti", "Ti", "Ti", "Ti", "Ti", "Ti", "Ti", "Ti", "Ti", "Ti", "Ti", "S", "S", "S", "S", "S", "S", "S", "S", "S", "S", "S", "S", "S"], "positions_A": [[4.304, 9.505, 23.359], [4.304, 9.502, 20.567], [4.307, 11.817, 24.642], [4.308, 11.819, 19.298], [2.304, 12.978, 23.371], [2.312, 12.98, 20.584], [2.305, 15.294, 24.644], [2.319, 15.292, 19.305], [0.305, 16.452, 23.363], [0.314, 16.462, 20.573], [0.3, 18.766, 24.638], [0.303, 18.77, 19.286], [8.312, 9.514, 23.359], [8.311, 9.52, 20.568], [8.308, 11.825, 24.643], [8.308, 11.841, 19.299], [6.305, 12.985, 23.365], [6.304, 12.992, 20.576], [6.31, 15.294, 24.651], [6.313, 15.301, 19.287], [4.31, 16.452, 23.369], [4.318, 16.456, 20.58], [4.299, 18.766, 24.646], [4.299, 18.765, 19.292], [12.316, 9.505, 23.369], [12.313, 9.501, 20.581], [12.317, 11.822, 24.641], [12.313, 11.827, 19.328], [10.312, 12.986, 23.373], [10.306, 12.998, 20.586], [10.32, 15.302, 24.644], [10.322, 15.312, 19.308], [8.31, 16.451, 23.369], [8.308, 16.457, 20.58], [8.313, 18.765, 24.646], [8.303, 18.763, 19.292], [-0.003, 0.012, 15.917], [3.248, 0.811, 15.891], [0.924, 3.208, 15.917], [-1.396, 5.617, 15.922], [-3.699, 8.018, 15.915], [6.472, 1.616, 15.86], [4.165, 3.999, 15.883], [1.852, 6.413, 15.922], [-0.456, 8.83, 15.903], [9.693, 2.417, 15.895], [7.385, 4.805, 15.884], [5.082, 7.208, 15.911], [2.769, 9.629, 15.9], [1.39, 1.341, 14.471], [4.623, 2.141, 14.43], [2.31, 4.546, 14.474], [-0.002, 6.95, 14.487], [-2.312, 9.348, 14.465], [7.857, 2.949, 14.432], [5.54, 5.348, 14.45], [3.233, 7.755, 14.476], [0.926, 10.156, 14.444], [-0.925, 3.748, 14.479], [-3.243, 6.148, 14.472], [6.469, 8.551, 14.478], [10.173, 0.548, 14.465], [-0.462, 1.882, 13.034], [2.758, 2.68, 13.019], [0.458, 5.084, 13.041], [-1.847, 7.479, 13.036], [-4.167, 9.882, 13.034], [6.005, 3.486, 12.997], [3.686, 5.886, 13.028], [1.387, 8.272, 13.03], [5.081, 0.264, 13.006], [9.256, 4.291, 13.021], [6.934, 6.691, 13.028], [4.624, 9.083, 13.036], [8.331, 1.073, 13.007], [0.0, 0.0, 9.99], [3.236, 0.801, 9.99], [0.925, 3.203, 9.99], [-1.387, 5.606, 9.99], [-3.699, 8.008, 9.99], [6.473, 1.602, 9.99], [4.161, 4.004, 9.99], [1.849, 6.407, 9.99], [-0.462, 8.809, 9.99], [9.71, 2.402, 9.99], [7.398, 4.805, 9.99], [5.086, 7.208, 9.99], [2.774, 9.61, 9.99], [1.387, 1.335, 8.554], [4.624, 2.136, 8.554], [2.312, 4.538, 8.554], [0.0, 6.941, 8.554], [-2.312, 9.343, 8.554], [7.86, 2.936, 8.554], [5.548, 5.339, 8.554], [3.236, 7.741, 8.554], [0.925, 10.144, 8.554], [-0.925, 3.737, 8.554], [-3.236, 6.14, 8.554], [6.473, 8.542, 8.554], [10.172, 0.534, 8.554], [-0.462, 1.869, 7.114], [2.774, 2.669, 7.114], [0.462, 5.072, 7.114], [-1.849, 7.474, 7.114], [-4.161, 9.877, 7.114], [6.011, 3.47, 7.114], [3.699, 5.873, 7.114], [1.387, 8.275, 7.114], [5.086, 0.267, 7.114], [9.247, 4.271, 7.114], [6.935, 6.674, 7.114], [4.624, 9.076, 7.114], [8.322, 1.068, 7.114]]}}], "run_times": ["starting structure from the learned potential PET-MAD, 2 runs (36 to 114 atoms): 29 to 42 s each on 16 vCPUs (AMD EPYC).", "r²SCAN+rVV10 relaxation in our DFT code (36 atoms): 91 s on 16 vCPUs (AMD EPYC).", "r²SCAN+rVV10 single point in our DFT code (36 atoms): 52 s on 16 vCPUs (AMD EPYC).", "r²SCAN+rVV10 single points on the whole and its two parts in our DFT code (36 atoms): 49 s on 16 vCPUs (Intel Xeon).", "r²SCAN+rVV10 relaxation in our DFT code (114 atoms): 259 s on 60 vCPUs (AMD EPYC).", "r²SCAN+rVV10 single point in our DFT code (114 atoms): 271 s on 60 vCPUs (AMD EPYC).", "r²SCAN+rVV10 single points on the whole and its two parts in our DFT code (114 atoms): 95 s on 60 vCPUs (AMD EPYC)."]}